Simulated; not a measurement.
{"formula": "Zr2(AsO4)2(SO4)", "space_group": "Cc", "property": "large polarons", "method": {"name": "r²SCAN, by Fröhlich's model and Feynman's solution of it, from the band masses, the Born charges and the vibrations at Γ", "program": "dft", "known_error": "In our tests on six simple semiconductors and halides, the electrons' coupling lay within 20% of the value that follows from measurements in five (listed by Devreese, arXiv:cond-mat/0004497) and was half of it in CuCl (whose measured phonon we took from memory), and holes, edges of d or f bands and compounds of Pb, Bi or Po weren't tested."}, "notes": ["Spin–orbit coupling is left out. Where an edge is made of the levels of As, other than s levels, it can change that carrier's mass severalfold, and the other values change with the mass.", "Masses are in electron masses, at the polar phonons' energy from each band edge, and α is the Fröhlich coupling. The model leaves out short-range forces, which can trap a carrier whatever its α.", "Here k is in the reciprocal vectors of the cell that is given.", "The remaining notes are on the crystal's structure and ground state.", "The gap in r²SCAN is typically 20 to 30% too narrow, by our tests."], "caution": "Some of these results are doubtful; see the notes after them.", "values": {"electron_frohlich_coupling": null, "electron_polaron_binding_meV": null, "electron_polaron_mass_m_e": null, "hole_frohlich_coupling": 8.56, "hole_polaron_binding_meV": null, "hole_polaron_mass_m_e": null, "mean_longitudinal_polar_phonon_meV": 72}, "structure": {"cell": {"a": 15.837, "b": 9.092, "c": 9.525, "beta": 124.76}, "sites": [["Zr", "4a", 0, 0.2485, 0], ["Zr", "4a", 0.2227, 0.2493, 0.6481], ["As", "4a", 0.1065, 0.032, 0.8182], ["As", "4a", 0.253, 0.3945, 0.3323], ["S", "4a", 0.4692, 0.1085, 0.8229], ["O", "4a", 0.0233, 0.0709, 0.1476], ["O", "4a", 0.0377, 0.1417, 0.8588], ["O", "4a", 0.0625, 0.3224, 0.4693], ["O", "4a", 0.1433, 0.3247, 0.1662], ["O", "4a", 0.1772, 0.1351, 0.7772], ["O", "4a", 0.1857, 0.0751, 0.486], ["O", "4a", 0.2591, 0.3742, 0.5121], ["O", "4a", 0.2568, 0.4256, 0.8017], ["O", "4a", 0.3484, 0.3028, 0.3446], ["O", "4a", 0.3789, 0.1775, 0.8056], ["O", "4a", 0.4684, 0.0496, 0.3555], ["O", "4a", 0.4634, 0.1274, 0.6647]], "relaxed_in": "r²SCAN", "starting_structure": "a guess, made by putting other elements into another crystal's structure, and relaxing or resizing it with learned potentials"}, "ground_state": {"method": "r²SCAN", "program": "dft", "energy_above_hull_meV_per_atom": 0, "magnetic_order": "none"}, "notes_on_the_results": {"notes": ["ε∞ is 2.86 and ε₀ is 8.85, and 1/ε∞ − 1/ε₀, as a mean over directions, is 0.237. The longitudinal polar modes that screen most lie between 42 and 146 meV. One mean stands for them only roughly.", "Electrons, at the zone-boundary point k = (1, 0, 0): the conductivity mass is 11, and α uses ⟨√m⟩² = 8.3, over 2 bands. Summed over the polar modes, α is 9.77, and with a mean phonon of 72 meV the length √(ħ/2mω) is 2.5 Å. The polaron is bound by 938 meV, and its mass is 1400. With the band's anisotropy, the coupling adds to the polaron's mass, to first order, as α = 12.06 would in a round band. The bands' mixing, which is left out, would make the polaron heavier. By direction and band, the masses run from about 0.81 to 23 or more, so one mass stands for them only roughly. The polaron's binding and mass are unsure, since so strongly coupled a carrier may well trap itself and hop, which a large polaron's model doesn't describe. Many carriers would lie further from the edge than the band was followed, so the conductivity mass and the polaron's mass are rough. None of these numbers for the electrons counts as a value, since in some directions their band turns back short of the energy at which its mass is fitted, so that the fitted masses jump from one direction to the next, and since in r²SCAN another valley at a point near k = (0.46, 0.58, −0.37), or a flat stretch of the band, lies within 0.05 eV of their edge, and the model leaves that out.", "Holes, at Γ: the conductivity mass is 7.1, and α uses ⟨√m⟩² = 6.3. Summed over the polar modes, α is 8.56, and with a mean phonon of 72 meV the length √(ħ/2mω) is 2.9 Å. The polaron is bound by 767 meV, and its mass is 570. With the band's anisotropy, the coupling adds to the polaron's mass, to first order, as α = 11.52 would in a round band. By direction and band, the masses run from about 1.8 to 44 or more, so one mass stands for them only roughly. The polaron's binding and mass count as no value, since so strongly coupled a carrier may well trap itself and hop, which a large polaron's model doesn't describe. Many carriers would lie further from the edge than the band was followed, so the conductivity mass and the polaron's mass are rough. At the zone-boundary point k = (1, 0, 0) the valence bands are within 0.03 eV of this edge, which a parabola with that conductivity mass wouldn't be, so the holes' values are rough.", "Each band within 0.12 eV of an edge is calculated out to 0.4 Å⁻¹ from it, and interpolated smoothly between the calculated directions. The conductivity mass is from the carriers' mean squared speed in those bands, by Boltzmann's weights. Their kT is set to two fifths of the phonons' energy, so that a parabolic band's current would be carried at that energy.", "For the coupling and the range of masses, a band is taken as a parabola in each direction, which understates α and the polaron's mass where it flattens further out. Where it doesn't reach the phonons' energy, the parabola is fitted where it comes nearest to that, and is rough. In the coupling, a split-off band counts by its Boltzmann factor at 300 K, or is left out if it's over 0.04 eV away and flat in some direction. A polaron's mass is the conductivity mass times the factor that Feynman's whole solution gives for the ellipsoid that best fits its band.", "The lowest vibration at Γ, at 16 cm⁻¹, is too near zero to tell whether the crystal would distort."]}, "run_times": {"this_property": ["r²SCAN DFPT Γ-point phonons, permittivity and Born charges with their ground state (34 atoms, 16 k-points, further k-points of its own for the field's response): 4.5 min on 16 vCPUs (Intel Xeon).", "r²SCAN single point with band energies, 5 runs (34 atoms, 16 k-points): from 24 s (bands at 10 k-points) to 77 s (bands at 105 k-points) on 16 vCPUs, summing to 4.1 min.", "Together these used 2.3 vCPU-hours."]}}